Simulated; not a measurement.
{"formula": "Mg3Ti3In2", "space_group": "Amm2", "property": "orbital make-up of the electronic states", "method": {"name": "r²SCAN, with Löwdin's projections of the states", "program": "our DFT code", "known_error": "In our tests on 61 crystals, our DFT code and VASP agreed within 0.05 eV on a centre and 1 point on a share nine times in ten, but another choice of orbitals often changes a share by 10 to 60% of itself, and typically moves a centre by 0.1 eV, or by 0.3 for an early metal's d and 0.7 for a metal's p."}, "notes": ["Our DFT code projects the states on free atoms' orbitals, made orthogonal by Löwdin's method, and our own script averages over energy, so counts and shares are approximate.", "A shell's centre is the mean energy of the middle 80% of its filled states, over all its element's atoms, and its marks are the means around their 10% and 90% points. Its count includes its share of the bonds, so a formally empty shell has one too.", "Energies are from the Fermi level, and states are counted down to −17 eV. A shell may have gaps between its marks, so its centre is a mean and needn't be a level. Weight in a distant band can pull a mark far out, and the centre too.", "Densities of states are of both spins, and are converged to about 5%, except beside narrow peaks and in dips. Those at the Fermi level are averaged over about 0.1 eV, so beside a steep edge they take in its tail.", "The rest of the states lies in shells that aren't named, such as most elements' outer s, or in no orbital, as between the atoms. Most metals' empty p shells aren't projected on, so their neighbours' counts and shares take in part of that weight.", "These states are calculated without spin–orbit coupling, which would split In 5p.", "The remaining notes are on the crystal's structure and ground state.", "r²SCAN can give a metal moments that are too large, or that the real one lacks, and can choose the wrong order."], "structure": {"cell": {"a": 4.884, "b": 6.239, "c": 10.417}, "sites": [["Mg", "2a", 0, 0, 0], ["Mg", "4e", 0.5, 0.2438, 0.445], ["Ti", "2b", 0.5, 0, 0.7063], ["Ti", "4d", 0, 0.2581, 0.7557], ["In", "2a", 0, 0, 0.5179], ["In", "2b", 0.5, 0, 0.1967]], "relaxed_in": "r²SCAN", "starting_structure": "a calculated one from the Open Quantum Materials Database"}, "values": {"filled_shells": {"Ti 3d": {"electrons_per_atom": 3.0, "centre_eV": -1.2, "lower_mark_eV": -3.1, "upper_mark_eV": -0.3}, "In 5s": {"electrons_per_atom": 1.4, "centre_eV": -6.03, "lower_mark_eV": -7.7, "upper_mark_eV": -2.9}, "In 5p": {"electrons_per_atom": 3.3, "centre_eV": -2.42, "lower_mark_eV": -5.0, "upper_mark_eV": -0.8}}, "states_at_the_fermi_level_per_eV_per_atom": 0.37, "mean_states_per_eV_per_atom_in_ranges_from_the_fermi_level": {"−1.5 to 0 eV": 0.8, "−0.3 to 0 eV": 0.45, "0 to 0.3 eV": 0.39, "0 to 1.5 eV": 0.8}, "shares_at_the_fermi_level_percent": {"Ti 3d": 68, "In 5p": 16, "In 5s": 1, "the rest": 15}, "states_at_the_fermi_level_per_eV_per_atom_of_its_element": {"Ti 3d": 0.67, "In 5s": 0.011, "In 5p": 0.23}}, "ground_state": {"method": "r²SCAN", "program": "our DFT code", "energy_above_hull_meV_per_atom": 48, "magnetic_order": "ferromagnetic"}, "notes_on_the_results": {"notes": ["Within 1.5 eV of the Fermi level the density of states, per eV and atom and averaged over about 0.1 eV, is highest (1.21) at −1.10 eV. It stays above half of that from −1.68 to −0.28 eV, which reaches beyond those 1.5 eV. Within 1.5 eV of the Fermi level it is lowest (0.37) at +0.05 eV."]}, "run_times": {"this_property": ["Our DFT code, r²SCAN single point with density of states (8 atoms, 7×7×7 k-mesh, 2,016-point k-mesh for the density of states, spin-polarised): 75 s on 16 vCPUs (Intel Xeon)."]}}